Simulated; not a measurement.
{"formula": "C9H10N2O4", "space_group": "P-1", "property": "spin–orbit splittings at the band edges", "method": {"name": "r²SCAN with spin–orbit coupling", "program": "dft", "known_error": "In our tests on 11 semiconductors with no atom heavier than tellurium, r²SCAN's split-off energies were typically 5% under the measured ones (in Carrier and Wei, arXiv:cond-mat/0403409), while its gaps are usually too narrow, and its spin splittings have had only one test against measurement (Sakano et al., arXiv:1205.3005)."}, "notes": ["The bands, and so the gap, were made self-consistent with spin–orbit coupling, with no atom moved.", "The crystal has an inversion, which with time reversal keeps every level twofold, so no band's spins are split.", "Coordinates of k are in the reciprocal axes of the conventional cell.", "The remaining notes are on the crystal's structure and ground state.", "In a crystal of molecules, the gap in r²SCAN+rVV10 was typically 35 to 45% narrower than by G₀W₀ in our tests."], "values": {"r²SCAN_gap_without_the_coupling_eV": 2.24, "r²SCAN_gap_with_the_coupling_eV": 2.24, "valence_top_at": "near k = (0.47, 0.23, 0.26)", "conduction_bottom_at": "zone-boundary point k = (0.5, 0.5, 0.5)", "valence_spin_splitting_meV": 0, "valence_spin_splitting_coefficient_α_eV_Å": 0, "conduction_spin_splitting_meV": 0, "conduction_spin_splitting_coefficient_α_eV_Å": 0}, "structure": {"cell": {"a": 3.845, "b": 8.389, "c": 13.551, "alpha": 89.21, "beta": 86.44, "gamma": 81.41}, "sites": [["C", "2i", 0.0038, 0.4584, 0.1644], ["C", "2i", 0.0344, 0.3647, 0.6946], ["C", "2i", 0.0991, 0.5148, 0.7336], ["C", "2i", 0.1041, 0.7495, 0.2461], ["C", "2i", 0.1434, 0.5719, 0.1075], ["C", "2i", 0.1899, 0.7214, 0.1465], ["C", "2i", 0.2902, 0.7822, 0.72], ["C", "2i", 0.3271, 0.8416, 0.0822], ["C", "2i", 0.435, 0.8846, 0.6392], ["H", "2i", 0.034, 0.6538, 0.8688], ["H", "2i", 0.0392, 0.8437, 0.7528], ["H", "2i", 0.1401, 0.8614, 0.2797], ["H", "2i", 0.2203, 0.5479, 0.0303], ["H", "2i", 0.2505, 0.9124, 0.5813], ["H", "2i", 0.3167, 0.6017, 0.6087], ["H", "2i", 0.3176, 0.176, 0.3951], ["H", "2i", 0.4698, 0.7611, 0.7801], ["H", "2i", 0.4608, 0.0538, 0.0762], ["H", "2i", 0.4814, 0.9981, 0.6705], ["O", "2i", 0.0194, 0.789, 0.4411], ["O", "2i", 0.2889, 0.4064, 0.5403], ["O", "2i", 0.3682, 0.9761, 0.126], ["O", "2i", 0.3977, 0.8176, 0.9925], ["N", "2i", 0.1052, 0.3244, 0.5919], ["N", "2i", 0.239, 0.6273, 0.6803]], "relaxed_in": "r²SCAN+rVV10", "starting_structure": "a measured one from the Crystallography Open Database"}, "ground_state": {"method": "r²SCAN+rVV10", "program": "dft", "energy_above_hull_meV_per_atom": 300, "magnetic_order": "none"}, "notes_on_the_results": {"notes": ["Without the coupling, neither edge is a threefold level that lies clear of the other bands, so no split-off energy is given.", "The remaining notes are on the crystal's structure and ground state.", "Its volume ends 5% smaller than in the measured structure from which it began. The calculation leaves out thermal and zero-point expansion."]}, "run_times": {"this_property": ["r²SCAN single point, 2 runs (50 atoms): 8 s (24 k-points) and 21 s (96 k-points) on 16 vCPUs (Intel Xeon).", "r²SCAN single point with band energies, 3 runs (50 atoms, 24 k-points): from 11 s (bands at 15 k-points) to 35 s (bands at 103 k-points) on 16 vCPUs (Intel Xeon), summing to 64 s.", "r²SCAN+SOC single point with band energies (50 atoms, 24 k-points, with a search for the band edges over many further k-points): 34 s on 16 vCPUs (Intel Xeon).", "Together these used 34 vCPU-minutes."]}}